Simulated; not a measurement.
{"material": "Pm-3m TmMg(100) on Pm-3n Nb₃Ge(100)", "family": "joints between two conductors", "design": {"substrate": "Nb3Ge", "film": "TmMg", "fit": 1}, "method": "One abrupt interface between two stoichiometric slabs in vacuum, at 0 K, with the film strained to the substrate. Indices are on the axes of each space group's standard setting. Each crystal was relaxed beforehand in r²SCAN+rVV10 in VASP. The learned potential PET-MAD ranked its faces and endings, and with D3 chose the arrangement, and but for magnetic metals and some other magnets set the film's thinning and inner displacements and each slab's far face, which DFT holds as they are. r²SCAN+rVV10 in our DFT code (PAW, 480 eV, dipole correction) relaxed up to 6 Å on each side of the interface, and the same atoms of each slab alone, for up to three pairs of endings. The values are those of the pair with the highest work of separation less the cost of its two cuts, which is the potential's less what the bare slabs gain in DFT.", "check_against_measurements": {"summary": "The works were compared with published values for 30 pairs. The 6 pairs of solid elements, whose values rest on estimated surface energies, were 0.27 J/m² off (root mean square), but the 24 of a metal on a carbide, nitride or boride, mostly measured as liquid drops and then raised by 28% (the median by which the solid metals' calculated surface energies exceed their liquids' measured surface tensions), were 1.3 J/m² too high on average, and their differences hardly beat predicting none (1.15 against 1.26 J/m²). The work functions of 41 faces, nearly all of elements, were 0.31 eV off, and 0.11 eV too low on average. Works between other compounds, and the distance, are unchecked. About a fifth of the library was added after this comparison: most of its magnets, ordered alloys and semimetals, every crystal of over 24 atoms, and those with Pr, Nd or a noble gas.", "properties": {"work of separation": {"bar": "missed, with an error in a change of 1.18 J/m², against a bar of 0.45 and 1.44 for predicting no change", "least_change_taken_as_resolved": "1.45 J/m²"}, "contact potential": {"bar": "missed, with an error in a change of 0.41 eV, against a bar of 0.30 and 0.82 for predicting no change", "least_change_taken_as_resolved": "0.45 eV"}}}, "known_limit": "Where our DFT code holds a lanthanide's 4f shell in the core, it uses pslibrary's PAW files with an added f projector. That projector was set by agreement with VASP, so a repeat in VASP isn't wholly independent.", "warnings": ["The 4f electrons of Tm are held in the core, as for a trivalent atom, by pslibrary's PAW files with an added f projector that was set by agreement with VASP.", "Nothing tests how far the two crystals would react in time, or whether this interface could be grown. Other faces, endings or oxygen contents can give very different values."], "substrate": {"formula": "Nb3Ge", "space_group": "Pm-3n", "lattice_lengths_A": [5.134, 5.134, 5.134], "face": "(100)", "cells_in_the_ending": 1, "outer_planes_before_relaxing": "Nb, Nb₂Ge at 1.3 Å, Nb at 2.6 Å", "on_the_relaxed_bare_face": "each element's outermost atom lies at a depth of 0.0 Å for Nb and 1.2 Å for Ge", "bare_work_function_eV": 3.68}, "film": {"formula": "TmMg", "space_group": "Pm-3m", "lattice_lengths_A": [3.736, 3.736, 3.736], "face": "(100)", "cells_in_the_ending": 1, "outer_planes_before_relaxing": "Tm, Mg at 1.9 Å", "on_the_relaxed_bare_face": "each element's outermost atom lies at a depth of 0.0 Å for Tm and 1.9 Å for Mg", "note": "The lattice lengths are the unstrained crystal's, and the bare levels the strained film's.", "bare_work_function_eV": 3.15}, "fit": "2 cells of TmMg(100) on 1 of Nb₃Ge(100), with [01-1] along [010], in 26.4 Å² and 36 atoms; the film is strained by −2.8% and −2.8% in the plane and +3.9% along its normal", "values": {"work_of_separation_J_per_m2": 3.3, "shortest_distance_across_A": 2.89, "contact_potential_eV": -0.53}, "standard_errors": {}, "definitions": {"work_of_separation_J_per_m2": "The energy to part the interface into two relaxed slabs, with the film still strained.", "shortest_distance_across_A": "The shortest distance between an atom of the substrate and one of the film.", "contact_potential_eV": "The film's work function less the substrate's, on the bare faces that join."}, "search": ["the learned potential PET-MAD, with D3's dispersion, relaxed 32 placings of 4 pairs of endings, and has a work of separation of 3.21 J/m² for this one", "Nb₃Ge ends, before relaxing and in one cell of its face, in Nb, Nb₂Ge at 1.3 Å, Nb at 2.6 Å", "TmMg ends, before relaxing and in one cell of its face, in Tm, Mg at 1.9 Å", "the potential has no spin, and was given Y in place of Tm"], "other_endings": ["in the same DFT with Nb₃Ge ending in Nb₂Ge, Nb at 1.3 Å, Nb₂Ge at 2.6 Å, which ranks 0.44 J/m² behind: contact potential −0.86 eV and work of separation 2.86 J/m², with a bare work function of 4.00 eV for Nb₃Ge and Tm–Nb nearest across (its joined cell's furthest atom, of Tm, moved 0.49 Å)", "in the same DFT with TmMg ending in Mg, Tm at 1.9 Å, which ranks 0.85 J/m² behind: contact potential −0.21 eV and work of separation 2.47 J/m², with a bare work function of 3.47 eV for TmMg and Mg–Ge nearest across (its joined cell's furthest atom, of Mg, moved 0.15 Å)"], "bonding": "shortest distance across 2.89 Å (Tm–Ge, the film's atom first); contacts within 1.17 times their covalent radii and 0.7 Å of both atoms' shortest: Tm–Ge 3.8 per nm² at 2.89 Å, Tm–Nb 22.8 per nm² at 3.03–3.17 Å", "structure": {"cell_A": [[5.134, 0.0, 0.0], [0.0, 5.134, 0.0], [0.0, 0.0, 40.32]], "symbols": "Nb Nb Ge Nb Nb Nb Ge Nb Nb Nb Ge Nb Nb Nb Ge Nb Nb Nb Ge Nb Mg Tm Mg Tm Mg Tm Mg Tm Mg Tm Mg Tm Mg Tm Mg Tm", "substrate_atoms": 20, "positions_from_the_learned_potential_A": [[1.24, 5.13, 6.52], [3.9, 0.0, 6.53], [2.57, 2.57, 6.51], [0.0, 2.57, 7.51], [2.57, 1.28, 8.94], [2.57, 3.85, 8.94], [0.0, 5.13, 9.01], [5.13, 2.57, 10.19], [1.28, 0.0, 11.5], [3.85, 0.0, 11.5], [2.57, 2.57, 11.5], [5.13, 2.57, 12.77], [2.57, 1.28, 14.07], [2.57, 3.85, 14.07], [0.0, 5.13, 14.05], [0.0, 2.56, 15.35], [1.26, 5.13, 16.67], [3.88, 5.13, 16.66], [2.56, 2.57, 16.53], [5.12, 2.57, 17.8], [2.55, 0.0, 33.81], [2.55, 2.57, 31.74], [2.55, 0.0, 29.71], [2.55, 2.57, 27.71], [2.55, 0.0, 25.77], [2.55, 2.57, 23.75], [2.55, 0.0, 21.76], [2.55, 2.57, 19.5], [5.12, 2.57, 33.81], [5.12, 0.0, 31.74], [5.12, 2.57, 29.71], [5.11, 0.0, 27.71], [5.11, 2.57, 25.77], [5.11, 0.0, 23.77], [5.12, 2.57, 21.68], [5.11, 0.0, 19.68]], "relaxed_positions_A": [[1.24, 5.13, 6.52], [3.9, 0.0, 6.53], [2.57, 2.57, 6.51], [0.0, 2.57, 7.51], [2.57, 1.28, 8.94], [2.57, 3.85, 8.94], [0.0, 5.13, 9.01], [5.13, 2.57, 10.19], [1.28, 0.0, 11.5], [3.85, 0.0, 11.5], [2.57, 2.57, 11.5], [5.13, 2.57, 12.78], [2.56, 1.28, 14.06], [2.57, 3.86, 14.06], [-0.0, 5.13, 14.06], [-0.0, 2.57, 15.36], [1.26, 5.13, 16.66], [3.87, 5.13, 16.65], [2.56, 2.57, 16.54], [5.13, 2.57, 17.81], [2.56, 0.0, 33.54], [2.56, 2.57, 31.47], [2.56, 0.0, 29.44], [2.56, 2.57, 27.44], [2.56, 0.0, 25.5], [2.56, 2.57, 23.55], [2.56, 0.0, 21.63], [2.56, 2.57, 19.43], [5.13, 2.57, 33.54], [5.13, 0.0, 31.47], [5.13, 2.57, 29.44], [5.12, 0.0, 27.44], [5.12, 2.57, 25.5], [5.12, 0.0, 23.59], [5.13, 2.57, 21.53], [5.13, 0.0, 19.56]], "largest_force_eV_per_A": 0.037}, "run_times": ["structure search with the learned potential PET-MAD and D3 (36 atoms): 104 s on 16 vCPUs (AMD EPYC).", "r²SCAN+rVV10 relaxation of a slab in our DFT code, 7 runs (16 to 36 atoms): 26 to 103 s each on 16 vCPUs (AMD EPYC, Intel Xeon).", "r²SCAN+rVV10 single point of a slab in our DFT code, 7 runs (16 to 36 atoms): 16 to 99 s each on 16 vCPUs (AMD EPYC, Intel Xeon)."]}